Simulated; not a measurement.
{"formula": "Co2FeGa", "space_group": "Fm-3m", "property": "a calculation that gave no result", "of": {"calculation": "a search for hops corrected by DFT", "settings": {"ion": "Co", "by": "interstitial", "directions": 1}}, "method": {"name": "a search for hops corrected by DFT, for the crystal as relaxed in r²SCAN", "program": "UPET 0.3.1, and the DFT code"}, "notes": ["The remaining notes are on the crystal's structure and ground state.", "r²SCAN can give a metal moments that are too large, or that the real one lacks, and can choose the wrong order."], "structure": {"cell": {"a": 5.671}, "sites": [["Co", "8c", 0.25, 0.25, 0.25], ["Fe", "4a", 0, 0, 0], ["Ga", "4b", 0.5, 0.5, 0.5]], "relaxed_in": "r²SCAN", "starting_structure": "a measured one from the Crystallography Open Database"}, "ground_state": {"method": "r²SCAN", "program": "dft", "energy_above_hull_meV_per_atom": 0, "magnetic_order": "ferromagnetic"}, "notes_on_the_results": {"notes": ["No barrier is given for interstitial Co, since DFT didn't settle the saddle in 10 steps from the learned potential's structure. The search ran in the learned potential PET-OMat, in a supercell of 64 atoms that repeats every 9.8 Å, with the crystal's lattice held. The interstitial is neutral, since the crystal is a metal. As the potential relaxes it in this supercell, without DFT, the interstitial is a pair of Co atoms 1.96 Å apart that share one Co site. Energies are counted from the interstitial's lowest form, and the potential's values, in the same supercell, are in brackets. Those values, all of the potential's other figures below and the lengths of the hops come from structures that the potential relaxed and DFT didn't. The hops calculated in r²SCAN are one in which 3 atoms move together, by 1.45, 0.97 and 0.97 Å, with its saddle at 0.19 eV (0.22); one in which 3 atoms move, but not in step, by 2.28, 0.97 and 0.97 Å, at 0.46 eV (0.22). DFT's steps broke off before they had settled the saddle at 0.46 eV, so that energy is only the last step's, and is no result. The potential's own energies, on structures that it relaxed and DFT didn't, give 0.22 eV in this supercell. Taken as they stand, DFT's give a path in the ab plane at 0.19 eV. That figure comes from a run that broke down, so it is no result. For such a defect a potential can be much farther from DFT than for a simple ion in a salt. In the supercell the potential has 0.22 eV for the saddle that limits its own easiest path, and on the same structures, with no atom moved, a second potential, MACE-MPA-0, has 0.10 eV."]}, "run_times": {"this_calculation": ["The learned potential PET-OMat, relaxations and nudged elastic bands for an interstitial's hops, then single points of the smaller cell in MACE-MPA-0 (65 atoms, at least 7 paths, minima and saddles relaxed again with 257 atoms): 12 min on 16 vCPUs (AMD EPYC).", "The learned potential PET-OMat, finite-difference Hessian to precondition DFT's steps, 3 runs (65 atoms): 54 to 58 s each on 4 vCPUs (AMD EPYC), summing to 2.8 min.", "r²SCAN single point, 8 runs (65 atoms, 5×5×5 k-mesh, spin-polarised): 6.2 to 14 min each on 16 vCPUs (AMD EPYC), summing to 82 min.", "r²SCAN single point, 13 runs (65 atoms, 5×5×5 k-mesh, spin-polarised): 6.5 to 8.8 min each on 32 vCPUs (AMD EPYC), summing to 93 min.", "Together these used 75 vCPU-hours."]}}